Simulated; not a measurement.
{"title": "Hf dissolved in Ta₂C", "series": ["Guests in Ta₂C, on the Ta site", "Hf in conducting carbides, on a metal's site"], "method": "Plane-wave PAW DFT in our DFT code, in a neutral periodic cell of the ideal crystal, of fixed size, at 0 K, with no zero-point energy or spin–orbit coupling. The learned potential PET-OMat-S 1.0 proposed starting structures, and gives none of the values. r²SCAN relaxed them with quicker settings: a 2×2×2 k-mesh, a smearing of 0.2 eV, coarser grids, larger cores for a host's late metals, and plane waves that fade out around 390 eV. r²SCAN's energies are single points at those structures, on a 6×6×6 mesh (interpolated from a coarser one) with that cutoff at 390 eV and a search for lower electronic and magnetic states, and are extrapolated from a smearing of 0.1 eV to none. PBEsol, RPBE and optB86b-vdW gave single points on the coarse mesh, with spin only where r²SCAN has moments and with those structures stretched to each one's own lattice, and take r²SCAN's correction for the mesh. Tantalum has 13 valence electrons.", "definitions": "A solution energy is that of putting one guest atom in the crystal, and is positive where that costs energy. The guest comes from hexagonal close-packed Hf. A removed host atom goes to a reservoir at either of two limits. Each is where the host meets that pure element (body-centred cubic Ta; diamond) or, if that comes first, where the other element's vacancies cost nothing. Each method has its own limits, which are named as in r²SCAN. These are outer bounds, which ignore antisites, the host's other compounds and any that the guest would form. A relaxation volume is by how much the defect would swell the crystal at a fixed shape (which the bulk modulus also assumes), from the cell's pressure. The strain energy is roughly what that swelling would take off the solution energy, and hasn't been taken off. A route's highest saddle includes the making of any vacancy, and so is its activation energy in equilibrium, along its easiest direction. Routes and sites that aren't listed aren't compared, and may be lower.", "known_errors": "These solution energies haven't been checked against measurements. In compounds, activation energies were on average 51% off the measured ones, and 9 of 10 were too high. That misses our mark for the values. In tests, a final mesh 1.6 times as dense moved 9 solution energies by 0.03 eV on average (0.9% of their size, and 0.06 eV at most). Cells of twice the size moved 15 solution energies by 0.05 eV on average (1.4% of their size, and 0.19 eV at most). VASP in our DFT code's place moved 9 solution energies by 0.01 eV on average (0.3% of their size, and 0.03 eV at most).", "host": {"name": "Ta₂C", "structure": "anti-CdI₂ type", "space_group": "P-3m1 (164)", "r²SCAN lattice constants, Å": [3.11, 3.11, 4.942], "r²SCAN bulk modulus, GPa": 270, "supercell": "108 sites, at least 11.85 Å from their images", "formation energy, eV per atom": {"r²SCAN": -0.73, "PBEsol": -0.67, "RPBE": -0.66, "optB86b-vdW": -0.66}, "r²SCAN mean Bader charges, e": {"Ta": 1.0, "C": -2.01}, "r²SCAN chemical potentials, in eV from the pure elements'": {"Ta-rich": {"Ta": 0.0, "C": -2.19}, "C-rich": {"Ta": -1.1, "C": 0.0}}}, "sites": {"on the Ta site": {"solution energy, eV": {"against pure Ta": {"r²SCAN": -0.09, "PBEsol": 0.05, "RPBE": 0.04, "optB86b-vdW": -0.01}, "Ta-rich": {"r²SCAN": -0.09, "PBEsol": 0.05, "RPBE": 0.04, "optB86b-vdW": -0.01}, "C-rich": {"r²SCAN": -1.19, "PBEsol": -0.95, "RPBE": -0.96, "optB86b-vdW": -1.01}}, "agreement": "r²SCAN, PBEsol, RPBE and optB86b-vdW put its value against pure Ta from -0.09 to 0.05 eV, a spread of 156% of r²SCAN's value, and differ on its sign.", "in r²SCAN": {"guest's nearest atoms' distances, Å": {"C": [2.25, 2.25, 2.25]}, "guest's moment, μB": 0.0, "relaxation volume, Å³": 2.8, "those distances in the perfect crystal, Å": {"C": [2.19, 2.19, 2.19]}, "guest's distance from the site, Å": 0.04, "largest move of a host atom, Å": 0.03, "strain energy of the fixed cell, eV": 0.0, "atoms around the guest (x y z from it, Å)": "C 0.00 1.82 1.31; C -1.58 -0.91 1.31; C 1.58 -0.91 1.31; Ta 0.00 -1.81 -2.42; Ta 1.57 0.90 -2.42; Ta -1.57 0.90 -2.42; Ta -3.11 0.00 0.05; Ta -1.56 2.70 0.05; Ta -1.56 -2.70 0.05; Ta 1.56 -2.70 0.05; Ta 1.56 2.70 0.05; Ta 3.12 0.00 0.05; Ta -1.55 0.90 2.55; Ta 0.00 -1.79 2.55; Ta 1.55 0.90 2.55"}}}, "compared": {"Ta-rich": {"each route's highest saddle over the guest on its lowest site, eV": {"by Ta vacancies": {"r²SCAN": 8.76, "PBEsol": 8.89, "RPBE": 8.3, "optB86b-vdW": 8.58}}}, "C-rich": {"each route's highest saddle over the guest on its lowest site, eV": {"by Ta vacancies": {"r²SCAN": 7.66, "PBEsol": 7.89, "RPBE": 7.31, "optB86b-vdW": 7.58}}}}, "run_times": ["r²SCAN relaxation of the perfect supercell, in our DFT code (108 atoms): 64 s on 16 vCPUs (AMD EPYC).", "r²SCAN single points at the full cutoff, on the fine mesh with a search for lower electronic states, and on the coarse mesh, in our DFT code (108 atoms): 641 s on 16 vCPUs (AMD EPYC).", "single points in PBEsol, RPBE, optB86b-vdW, in our DFT code (108 atoms): 114 s on 8 vCPUs (AMD EPYC).", "relaxations of a reference crystal or molecule in each functional, in our DFT code, 8 runs (1 to 8 atoms): 4 to 23 s each on 8 vCPUs (AMD EPYC).", "a search for single sites' forms with the learned potential PET-OMat-S 1.0, which only proposes structures (108 atoms): 56 s on 4 vCPUs (AMD EPYC).", "r²SCAN relaxations of one site, in our DFT code (108 atoms): 92 s on 8 vCPUs (Intel Xeon 6975P-C).", "r²SCAN single points at the full cutoff, on the fine mesh with a search for lower electronic states, and on the coarse mesh, in our DFT code (108 atoms): 27 s on one H100.", "single points in PBEsol, RPBE, optB86b-vdW, in our DFT code (108 atoms): 10 s on one H100."]}